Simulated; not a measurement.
{"formula": "Mn3Pd3Pt2", "space_group": "Cmmm", "property": "magnetic ground state among collinear orders", "method": {"name": "r²SCAN", "program": "dft", "known_error": "On metals of V to Ni other than oxides and halides in our tests, it told rightly whether a magnet has a net moment or is an antiferromagnet in 82 of 96, made strong magnets' net moments 14% too large on average, and gave moments to 13 of 22 that have no magnetic order. Its competing phases and elements may have used any of our builds. Put on one zero, their energies agreed within 0.13 meV per atom in nine of ten, but about one magnetic run in fifty ended in another state."}, "notes": ["The moments are spins alone, and a site's is that within a sphere whose radius is about 0.4 of its atom's shortest bond.", "A label such as Mn1 counts that element's sites, in the structure's order.", "The values with spin–orbit coupling rest on a further run, with no atom moved and the spins started along c. All the others leave it out.", "Moments that are too large can reverse the polarisation's sign, as they do in iron.", "In our tests r²SCAN made most magnetic metals' net moments too large, a few by over half. A weak moment can be several times too large, and even a large one may not be real.", "r²SCAN's large moments on Mn made several metals' volumes over 5% too large in our tests."], "caution": "Some of these results are doubtful; see the notes after them.", "values": {"magnetic_order": "ferrimagnetic", "kind_of_order_is_decided_in_this_method": true, "net_moment_μB_per_formula_unit": 4.17, "magnetisation_T": 0.41, "site_moments_μB": {"Mn1": -4.11, "Mn2": 4.11, "Pd1": 0.08}, "spin_polarisation_at_fermi_level_percent": -16, "with_spin_orbit": {"sizes_of_spin_moments_μB": {"Mn": 4.1}, "net_spin_moment_μB_per_formula_unit": 4.19}, "without_it_on_the_same_k_points": {"sizes_of_spin_moments_μB": {"Mn": 4.11}, "net_spin_moment_μB_per_formula_unit": 4.17}, "list_of_orders": [{"order": "the ground state's order (spins opposed in all of the Mn1–Mn2 pairs at 2.87 Å and none of the Mn2–Mn2 pairs at 3.78 Å)", "energy_meV_per_magnetic_atom": -122}, {"order": "spins opposed in half of the Mn1–Mn2 pairs at 2.87 Å and none of the Mn2–Mn2 pairs at 3.78 Å", "energy_meV_per_magnetic_atom": -69}, {"order": "spins opposed in all of the Mn1–Mn2 pairs at 2.87 Å and all of the Mn2–Mn2 pairs at 3.78 Å", "energy_meV_per_magnetic_atom": -66}, {"order": "parallel spins", "energy_meV_per_magnetic_atom": 0}]}, "structure": {"cell": {"a": 7.549, "b": 7.931, "c": 3.957}, "sites": [["Mn", "2a", 0, 0, 0], ["Mn", "4j", 0, 0.2628, 0.5], ["Pd", "2b", 0.5, 0, 0], ["Pd", "4h", 0.2359, 0, 0.5], ["Pt", "4e", 0.25, 0.25, 0]], "relaxed_in": "r²SCAN", "starting_structure": "a calculated one from the Open Quantum Materials Database"}, "ground_state": {"method": "r²SCAN", "program": "dft", "energy_above_hull_meV_per_atom": 8}, "notes_on_the_results": {"notes": ["By their coarse meshes of k-points, the list's energies can be several meV off.", "The polarisation is averaged over about 0.1 eV, and is negative since it favours the minority spin.", "Spins are opposed in all of the Mn1–Mn2 pairs at 2.87 Å and in none of the Mn2–Mn2 pairs at 3.76 Å.", "This is the lowest state found from 19 collinear starts. The list's distances and energies, per Mn, are from rougher runs with fewer k-points, on one structure close to the final one. With the two compared states relaxed and with the full k-points, this state lies 91 meV per Mn below parallel spins. The list leaves out further states, from −44 up."]}}